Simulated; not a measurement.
{"formula": "MgIn6Ga", "space_group": "P4/mmm", "property": "orbital make-up of the electronic states", "method": {"name": "r²SCAN, with Löwdin's projections of the states", "program": "our DFT code", "known_error": "In our tests on 61 crystals, our DFT code and VASP agreed within 0.05 eV on a centre and 1 point on a share nine times in ten, but another choice of orbitals often changes a share by 10 to 60% of itself, and typically moves a centre by 0.1 eV, or by 0.3 for an early metal's d and 0.7 for a metal's p."}, "notes": ["Our DFT code projects the states on free atoms' orbitals, made orthogonal by Löwdin's method, and our own script averages over energy, so counts and shares are approximate.", "A shell's centre is the mean energy of the middle 80% of its filled states, over all its element's atoms, and its marks are the means around their 10% and 90% points. Its count includes its share of the bonds, so a formally empty shell has one too.", "Energies are from the Fermi level, and states are counted down to −17 eV. A shell may have gaps between its marks, so its centre is a mean and needn't be a level. Weight in a distant band can pull a mark far out, and the centre too.", "Densities of states are of both spins, and are converged to about 5%, except beside narrow peaks and in dips. Those at the Fermi level are averaged over about 0.1 eV, so beside a steep edge they take in its tail.", "The rest of the states lies in shells that aren't named, such as most elements' outer s, or in no orbital, as between the atoms. Most metals' empty p shells aren't projected on, so their neighbours' counts and shares take in part of that weight.", "These states are calculated without spin–orbit coupling, which would split In 5p."], "structure": {"cell": {"a": 4.544, "c": 9.419}, "sites": [["Mg", "1a", 0, 0, 0], ["In", "1c", 0.5, 0.5, 0], ["In", "1d", 0.5, 0.5, 0.5], ["In", "4i", 0, 0.5, 0.2487], ["Ga", "1b", 0, 0, 0.5]], "relaxed_in": "r²SCAN", "starting_structure": "a calculated one from the Alexandria database"}, "values": {"filled_shells": {"In 5s": {"electrons_per_atom": 1.3, "centre_eV": -4.77, "lower_mark_eV": -8.7, "upper_mark_eV": -1.0}, "In 5p": {"electrons_per_atom": 1.9, "centre_eV": -3.61, "lower_mark_eV": -7.9, "upper_mark_eV": -0.6}, "Ga 4s": {"electrons_per_atom": 1.5, "centre_eV": -4.81, "lower_mark_eV": -8.6, "upper_mark_eV": -1.1}, "Ga 4p": {"electrons_per_atom": 1.6, "centre_eV": -3.64, "lower_mark_eV": -8.0, "upper_mark_eV": -0.6}}, "states_at_the_fermi_level_per_eV_per_atom": 0.34, "mean_states_per_eV_per_atom_in_ranges_from_the_fermi_level": {"−1.5 to 0 eV": 0.41, "−0.3 to 0 eV": 0.37, "0 to 0.3 eV": 0.41, "0 to 1.5 eV": 0.44}, "shares_at_the_fermi_level_percent": {"In 5p": 55, "In 5s": 25, "Ga 4p": 9, "Ga 4s": 4, "the rest": 7}, "states_at_the_fermi_level_per_eV_per_atom_of_its_element": {"In 5s": 0.11, "In 5p": 0.25, "Ga 4s": 0.1, "Ga 4p": 0.23}}, "ground_state": {"method": "r²SCAN", "program": "our DFT code", "energy_above_hull_meV_per_atom": 65, "magnetic_order": "none"}, "repeats": [{"of": "the analysis of the shells", "report": ["Our own script projected VASP's r²SCAN states of our DFT code's structure on free atoms' orbitals, made orthogonal by Löwdin's method, so counts and shares are approximate.", "Filled states per atom, of the shells that this analysis covers, with their centre, and in brackets their mean energies around the 10% and the 90% mark: In 5s, 1.3 electrons at −4.75 eV (−8.70 to −1.02); In 5p, 1.9 electrons at −3.68 eV (−8.07 to −0.64); Ga 4s, 1.5 electrons at −4.82 eV (−8.69 to −1.12); Ga 4p, 1.7 electrons at −3.74 eV (−8.40 to −0.66).", "Energies are from the Fermi level, and states are counted down to −17 eV. A shell may have gaps between its marks, and a little weight in a distant band can pull either one far out."]}, {"of": "the analysis of the Fermi level", "report": ["Our own script projected VASP's r²SCAN states of our DFT code's structure on free atoms' orbitals, made orthogonal by Löwdin's method, so counts and shares are approximate.", "States at the Fermi level, per eV and per atom of each element: In 5s 0.114, In 5p 0.250, Ga 4s 0.104 and Ga 4p 0.238. So the states there are 25% In 5s, 55% In 5p, 4% Ga 4s, 9% Ga 4p and 8% in other orbitals.", "All the states, of both spins, per eV and atom: 0.341 at the Fermi level. Below it they average 0.371 over 0.3 eV and 0.406 over 1.5 eV, and above it 0.414 and 0.441.", "Within 1.5 eV of the Fermi level, and averaged over about 0.1 eV, that density is highest (0.50) at +1.25 eV. It is lowest (0.34) at the Fermi level."]}], "notes_on_the_results": {"notes": ["Within 1.5 eV of the Fermi level the density of states, per eV and atom and averaged over about 0.1 eV, is highest (0.50) at +1.25 eV. Within 1.5 eV of the Fermi level it is lowest (0.34) at the Fermi level."]}, "run_times": {"this_property": ["Our DFT code, r²SCAN single point with density of states (8 atoms, 256 k-points, 1,575-point k-mesh for the density of states): 16 s on 16 vCPUs (AMD EPYC)."]}}